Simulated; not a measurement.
{"formula": "KTlTcF6", "space_group": "P-31c", "property": "relaxed structure and formation energy", "method": {"name": "r²SCAN", "program": "our DFT code", "known_error": "On oxides and halides in our tests, it missed measured formation enthalpies by 0.07 eV per atom and volumes by 1% on average. Its competing phases and elements may have used any of our builds. Put on one zero, their energies agreed within 0.13 meV per atom in nine of ten, but about one magnetic run in fifty ended in another state."}, "notes": ["A learned potential took the relaxation's first steps, and DFT finished it. No distortion of lower symmetry was looked for, except any that an order of spins or orbitals brings, so the crystal may be unstable against one.", "The values with spin–orbit coupling rest on a further run, with no atom moved and the spins started along c. All the others leave it out. In our tests on six compounds, our DFT code and VASP differed by 0.01 eV per atom on average in the coupling's effect on the formation energy.", "The hull is built from a list of measured and predicted phases of these elements, in the same method. Most of those were relaxed by a learned potential and then loosely by DFT, which in a few left the potential's cell as it was.", "In our tests the cohesive energies of 22 transition metals missed by 0.4 eV per atom on average, and a compound carries its elements' errors in proportion.", "Without spin–orbit coupling, which lowers free atoms of Tl, Pb, Bi and Po, the cohesive energy is too high.", "The density takes Tc's mass number as 98.", "The formation energy is relative to bcc K, hcp Tl, hcp Tc and F₂ molecules.", "Our list of phases has no other structure of this formula, so none was compared.", "Technetium has no stable isotope, so this crystal is radioactive.", "r²SCAN can choose the wrong magnetic order, or give one to a crystal that really has none."], "caution": "Some of these results are doubtful; see the notes after them.", "values": {"formation_energy_eV_per_atom": -2.561, "energy_above_hull_meV_per_atom": 38, "cohesive_energy_eV_per_atom": 4.17, "band_gap_eV": 2.8, "gap_is_direct": false, "least_direct_gap_eV": 2.86, "density_g_per_cm3": 4.48, "volume_Å3_per_atom": 18.73, "magnetic_order": "antiferromagnetic", "kind_of_order_is_decided_in_this_method": false, "net_moment_μB_per_formula_unit": 0.0, "formation_energy_with_spin_orbit_eV_per_atom": -2.538, "band_gap_with_spin_orbit_eV": 2.73, "dimensions_of_bonding": 3, "is_polar": false, "nearest_neighbours_Å": {"Tc–F": 1.95, "K–F": 2.68, "Tl–F": 2.77}, "neighbours": {"K": "6 F at 2.68 Å", "Tl": "6 F at 2.77 Å [TlF₆ octahedron, angles 79 to 101°]", "Tc": "6 F at 1.95 Å [TcF₆ octahedron]", "F": "1 Tc at 1.95 Å, 1 K at 2.68 Å and 1 Tl at 2.77 Å"}, "shortest_distances_of_other_pairs_Å": {"K–Tc": 3.72}, "lowest_mixture_of_other_formulas": [{"formula": "K2TcF6", "space_group": "P-3m1", "share_of_atoms": 0.5, "formation_energy_eV_per_atom": -2.863, "structure_is_from": "the Materials Project"}, {"formula": "Tl2TcF6", "space_group": "P-3m1", "share_of_atoms": 0.5, "formation_energy_eV_per_atom": -2.334, "structure_is_from": "OQMD"}], "energy_above_that_mixture_meV_per_atom": 38}, "structure": {"cell": {"a": 6.438, "c": 9.394}, "sites": [["K", "2c", "1/3", "2/3", 0.25], ["Tl", "2b", 0, 0, 0], ["Tc", "2d", "2/3", "1/3", 0.25], ["F", "12i", 0.0814, 0.4166, 0.6347]], "relaxed_in": "r²SCAN", "before_relaxation": {"source": "a calculated one from the Alexandria database", "space_group": "P-31c", "cell": {"a": 6.519, "c": 9.608}, "sites": [["K", "2c", "1/3", "2/3", 0.25], ["Tl", "2b", 0, 0, 0], ["Tc", "2d", "2/3", "1/3", 0.25], ["F", "12i", 0.0809, 0.4157, 0.636]]}}, "notes_on_the_results": {"notes": ["The lowest orders that were compared lie within 1 meV per magnetic atom of each other, so in this method the crystal would order only below about 10 K, if at all, unless other pairs of spins couple more strongly.", "Through its 6 F, Tl shares corners with 6 Tc. Through its 6 F, Tc shares corners with 6 Tl. That count leaves out K.", "The magnetic order is undecided, since the lowest states are too close to rank with confidence.", "The gap depends on the order: in r²SCAN and on the same k-points, another state, with a net moment of 3.0 μB per formula unit, has a gap that is 0.20 eV narrower.", "The band gap is indirect, from a point near k = (0.34, 0.33, 0.31) to Γ. The least direct gap lies at a point near k = (0.34, 0.33, 0.31). Here k is in the reciprocal axes of the conventional cell.", "Without a U, the gap in r²SCAN of a compound with moments on an open d shell can be several times too narrow."]}, "run_times": {"relaxation_and_ground_state": ["The learned potential PET-MAD, first guess at the structure, which DFT may not use (18 atoms): 12 s on 4 vCPUs (Intel Xeon).", "Our DFT code, r²SCAN single point, 7 runs: from 10 s (18 atoms, 3×3×3 k-mesh, light settings) to 30 s (36 atoms, 12 k-points, spin-polarised, light settings) on 4 vCPUs (Intel Xeon), summing to 2.1 min.", "Our DFT code, r²SCAN single point, 3 runs (36 atoms, 12 k-points, spin-polarised, light settings): 10 to 11 s each on 16 vCPUs (Intel Xeon), summing to 31 s.", "Our DFT code, r²SCAN relaxation, 3 runs (18 atoms, spin-polarised): from 21 s (144 k-points, 2 steps) to 24 s (24 k-points, 7 steps) on 16 vCPUs (Intel Xeon), summing to 68 s.", "Our DFT code, r²SCAN single point with band energies, 3 runs (18 atoms, 144 k-points, spin-polarised): from 30 s (bands at 12 k-points) to 44 s (bands at 51 k-points) on 16 vCPUs (Intel Xeon), summing to 1.9 min.", "Our DFT code, r²SCAN single point with band energies (18 atoms, 3×3×3 k-mesh, bands at 11 k-points, spin-polarised): 44 s on 4 vCPUs (Intel Xeon).", "Our DFT code, r²SCAN+SOC single point with band energies (18 atoms, 3×3×3 k-mesh, bands at 11 k-points): 37 s on 16 vCPUs (Intel Xeon).", "Together these used 78 vCPU-minutes."]}}